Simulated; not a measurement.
{"material": "amorphous SiO₂/largely crystalline HfO₂ with an oxide layer of 75% Sn and 25% Ga", "family": "dipole layers between amorphous silica and largely crystalline hafnia", "design": {"dopant": "Sn", "codopant": "Ga", "share": 25}, "added_cations_1e14_per_cm2": {"Ga": 1.81, "Sn": 5.44}, "method": "Learned potentials made this structure. NEP89 quenched the two films, and PET-MAD relaxed them, and then, with every mass set to 25 u, melted the middle of the stack at 5000 K, held it at 3200 K for 4.5 ps, cooled it to 1400 K in 9 ps and then to 100 K, and relaxed it. r²SCAN at 500 eV (PAW, Γ point, dipole correction) then relaxed it for up to 12 steps, towards 0.12 eV/Å. Atoms tagged 0 stayed where the potentials put them, and those tagged 2 moved as one body. The undoped stacks' and crystalline oxides' values were calculated beforehand in the DFT code, with the same PAW files. A threshold shift is the vacuum step of a blank, which is the same stack with a layer of HfO₂, less this stack's.", "check_against_measurements": "This method missed its check: for six elements, differences between mean shifts were 0.32 V off, where 0.25 was allowed and predicting no change gives 0.44. That supports a large change's direction, and not its size. The other quantities are unchecked. No measured shift was compared for Ga. No measured shift was compared for Sn.", "limits": "There is no silicon channel, gate metal or fixed charge, and the layer was put at the interface by hand. The potentials have no explicit long-range electrostatics. PET-MAD's energies favour large dipoles more than r²SCAN's do, so it probably exaggerates differences between layers. The slab's free faces can set its gap. The melt's height is fixed by an assumed volume for each oxide, which the added thickness mostly repeats.", "note": "This is one small glass. Its step scatters from glass to glass by 0.6 to 1.2 V, depending on the layer, so only the mean of many is a prediction. A state's shares are as the DFT code divides it among the atoms, and another division would give other shares.", "zero_of_the_shifts": "The blank only adds HfO₂ to HfO₂, which should shift nothing, yet its vacuum step lies 0.26 ± 0.05 V from that of the stack with no layer, for an unknown cause. So the zero of these shifts is unsure by about that much, and those from the blank were mostly more negative than the measured ones.", "threshold_shift_of_all_cells_V": {"mean": 0.114, "standard_error": 0.069, "cells": 120, "mean_from_the_stack_with_no_layer": 0.375}, "r2SCAN": {"vacuum_step_hafnia_less_silica_eV": -1.437, "slab_gap_eV": 2.466, "highest_filled_state_shares": {"O": 0.94, "Si": 0.0, "Hf": 0.05, "Sn": 0.01, "Ga": 0.0}, "lowest_empty_state_shares": {"O": 0.57, "Si": 0.02, "Hf": 0.05, "Sn": 0.31, "Ga": 0.05}, "threshold_shift_V": -0.025, "largest_force_left_eV_per_angstrom": 0.064, "dopants": {"Ga": {"effective_coordination_number": 4.14, "oxygen_bond_angstrom": 1.881, "share_of_its_oxygens_on_Si": 0.12, "share_of_its_oxygens_on_Hf": 0.5}, "Sn": {"effective_coordination_number": 5.05, "oxygen_bond_angstrom": 2.022, "share_of_its_oxygens_on_Si": 0.14, "share_of_its_oxygens_on_Hf": 0.72}}, "Si_O_Si_bridges": 46, "oxygens_on_one_Si": 4, "O_O_bonds": 0}, "structure_from_the_learned_potentials": {"cell_angstrom": [10.5, 10.5, 29.0], "elements": "O Si O O O O O O O O O O O Si Si Si O O Si Si O O O O Si Si O Si Si O Si O Si O O O O Si O Si Si O O O Si O O O O O Si O O O O O O O Si O Si O Si O O Si Si Si Si O O O Hf O O Hf Hf O O O O O O O O O O O O Hf O O O Hf O Hf O O O O O O Hf O Hf O O Hf Hf Hf O O Hf O O O Hf Hf O O O O Hf O Hf Hf O Hf O Hf O Hf O O Hf Hf O O O Hf O O O Hf Sn O O O O O O Sn O O O Ga Sn O O Ga Sn Sn Sn O O O O", "tags": "01100111000100001100110111110001100100111000001010010110000111100011001111121122222111212221111211212221112211212222112211212122112221122211121211111111111111111111111", "positions_angstrom": [[9.02, 7.674, 5.974], [8.423, 7.673, 11.974], [3.733, 7.312, 10.271], [6.569, 7.898, 8.584], [5.704, 0.952, 7.625], [5.597, 8.862, 11.584], [7.594, 6.25, 12.148], [2.593, 1.95, 9.263], [7.184, 9.766, 6.036], [5.627, 4.313, 5.408], [6.888, 3.154, 7.292], [3.111, 8.793, 12.272], [9.786, 10.264, 5.933], [10.114, 6.482, 6.312], [3.222, 9.884, 6.254], [6.782, 3.162, 5.664], [10.012, 7.508, 12.236], [1.242, 6.636, 14.012], [4.653, 4.762, 6.673], [9.652, 3.538, 5.948], [5.76, 5.877, 10.26], [1.522, 6.407, 11.095], [3.261, 10.345, 7.806], [5.847, 2.74, 9.666], [6.121, 5.649, 11.81], [2.515, 6.36, 9.766], [1.795, 10.057, 10.21], [0.67, 6.43, 12.497], [9.175, 4.836, 8.57], [6.327, 1.685, 5.174], [5.993, 0.391, 6.101], [6.853, 10.231, 9.849], [2.786, 10.213, 11.514], [0.166, 2.249, 5.807], [3.303, 5.57, 6.249], [10.458, 4.919, 12.549], [5.41, 5.811, 7.639], [2.508, 6.942, 6.666], [4.138, 0.152, 10.675], [5.467, 2.762, 11.248], [7.646, 8.93, 9.24], [2.224, 7.022, 8.258], [3.272, 8.268, 6.173], [9.987, 6.098, 7.904], [8.67, 9.215, 6.464], [1.891, 0.118, 5.632], [8.375, 8.145, 10.432], [4.352, 3.371, 7.51], [6.013, 1.314, 11.815], [10.084, 5.055, 5.501], [0.534, 0.724, 6.336], [9.813, 4.432, 9.974], [1.067, 7.062, 5.954], [2.251, 0.824, 12.545], [6.113, 4.033, 12.05], [8.748, 9.251, 8.086], [8.274, 3.358, 5.092], [9.363, 3.619, 7.531], [5.638, 2.512, 8.098], [3.86, 3.018, 11.312], [5.718, 10.393, 11.006], [9.047, 7.04, 14.648], [10.294, 3.786, 11.338], [4.597, 10.316, 5.534], [0.81, 0.624, 7.965], [6.348, 6.304, 8.839], [2.626, 3.22, 10.264], [4.324, 7.843, 11.698], [2.168, 0.381, 8.855], [7.698, 5.417, 8.834], [7.82, 8.792, 12.939], [2.743, 4.728, 9.59], [0.458, 2.314, 18.427], [3.102, 6.352, 16.558], [5.702, 9.078, 17.986], [1.977, 0.728, 23.475], [2.156, 10.31, 19.838], [8.538, 5.862, 18.026], [3.726, 7.126, 23.907], [3.726, 9.933, 23.848], [7.225, 9.935, 23.855], [7.228, 1.877, 23.906], [3.726, 4.684, 23.853], [7.472, 0.766, 19.44], [10.262, 1.771, 14.39], [9.043, 3.108, 18.283], [8.966, 4.731, 21.899], [9.136, 9.448, 15.502], [8.975, 7.452, 22.091], [8.976, 0.73, 23.478], [5.475, 9.979, 21.894], [5.384, 1.163, 18.028], [1.607, 9.011, 18.158], [5.432, 10.312, 19.725], [8.989, 8.55, 18.405], [1.977, 5.978, 23.48], [2.174, 3.678, 14.648], [7.204, 3.464, 20.292], [8.965, 9.979, 21.893], [3.578, 9.239, 16.68], [7.224, 4.686, 23.861], [5.475, 4.73, 21.898], [5.478, 0.729, 23.479], [5.21, 6.518, 18.666], [3.679, 7.639, 17.992], [2.239, 6.687, 19.076], [3.726, 1.874, 23.905], [0.227, 3.315, 22.379], [8.589, 5.684, 16.049], [1.88, 4.863, 19.745], [1.974, 4.726, 21.897], [4.93, 6.555, 12.531], [3.728, 8.564, 22.376], [1.977, 2.2, 22.088], [5.476, 7.451, 22.094], [1.974, 9.975, 21.892], [5.07, 10.482, 16.441], [8.835, 4.712, 19.718], [0.224, 9.934, 23.845], [0.227, 7.126, 23.905], [3.807, 0.827, 20.254], [6.169, 3.935, 17.972], [0.227, 8.563, 22.375], [0.099, 0.781, 19.739], [7.226, 3.32, 22.382], [9.004, 10.003, 19.844], [7.228, 7.128, 23.908], [3.727, 3.315, 22.379], [2.186, 1.119, 18.222], [5.617, 4.761, 19.686], [0.228, 1.875, 23.904], [8.975, 5.98, 23.482], [5.479, 2.202, 22.093], [7.256, 6.045, 20.064], [7.125, 7.458, 18.551], [5.477, 5.979, 23.483], [8.976, 2.203, 22.091], [0.225, 4.684, 23.85], [3.751, 8.842, 19.94], [1.661, 5.177, 15.917], [3.709, 4.075, 20.106], [1.976, 7.449, 22.09], [7.593, 1.352, 16.31], [7.226, 8.569, 22.379], [7.532, 8.486, 14.87], [1.255, 3.144, 11.15], [1.484, 4.1, 17.805], [0.272, 6.826, 16.657], [6.019, 9.701, 14.978], [0.26, 8.771, 20.316], [0.086, 1.005, 16.888], [0.282, 7.52, 18.633], [0.331, 3.483, 20.206], [7.107, 7.205, 16.387], [3.121, 1.006, 15.515], [0.137, 8.0, 15.072], [1.827, 10.334, 16.631], [9.201, 2.867, 12.085], [7.72, 4.308, 14.846], [9.212, 0.736, 15.729], [1.872, 1.807, 14.185], [9.278, 3.529, 13.978], [7.167, 2.25, 18.07], [7.137, 8.828, 20.231], [1.203, 9.464, 14.987], [10.213, 4.504, 15.498], [10.475, 5.947, 19.813]]}, "structure_after_r2SCAN": {"cell_angstrom": [10.5, 10.5, 29.0], "elements": "O Si O O O O O O O O O O O Si Si Si O O Si Si O O O O Si Si O Si Si O Si O Si O O O O Si O Si Si O O O Si O O O O O Si O O O O O O O Si O Si O Si O O Si Si Si Si O O O Hf O O Hf Hf O O O O O O O O O O O O Hf O O O Hf O Hf O O O O O O Hf O Hf O O Hf Hf Hf O O Hf O O O Hf Hf O O O O Hf O Hf Hf O Hf O Hf O Hf O O Hf Hf O O O Hf O O O Hf Sn O O O O O O Sn O O O Ga Sn O O Ga Sn Sn Sn O O O O", "tags": "01100111000100001100110111110001100100111000001010010110000111100011001111121122222111212221111211212221112211212222112211212122112221122211121211111111111111111111111", "positions_angstrom": [[9.02, 7.674, 5.974], [8.511, 7.595, 11.927], [3.787, 7.289, 10.247], [6.569, 7.898, 8.584], [5.704, 0.952, 7.625], [5.656, 8.83, 11.596], [7.645, 6.197, 12.122], [2.659, 1.923, 9.237], [7.184, 9.766, 6.036], [5.627, 4.313, 5.408], [6.888, 3.154, 7.292], [3.161, 8.742, 12.246], [9.786, 10.264, 5.933], [10.114, 6.482, 6.312], [3.222, 9.884, 6.254], [6.782, 3.162, 5.664], [10.098, 7.381, 12.155], [1.386, 6.493, 13.925], [4.653, 4.762, 6.673], [9.652, 3.538, 5.948], [5.782, 5.852, 10.261], [1.601, 6.308, 11.053], [3.261, 10.345, 7.806], [5.871, 2.716, 9.665], [6.164, 5.611, 11.804], [2.582, 6.324, 9.731], [1.82, 10.023, 10.188], [0.752, 6.308, 12.442], [9.175, 4.836, 8.57], [6.327, 1.685, 5.174], [5.993, 0.391, 6.101], [6.908, 10.214, 9.863], [2.843, 10.144, 11.463], [0.166, 2.249, 5.807], [3.303, 5.57, 6.249], [10.528, 4.806, 12.512], [5.41, 5.811, 7.639], [2.508, 6.942, 6.666], [4.19, 0.079, 10.618], [5.494, 2.736, 11.245], [7.669, 8.905, 9.243], [2.224, 7.022, 8.258], [3.272, 8.268, 6.173], [9.987, 6.098, 7.904], [8.67, 9.215, 6.464], [1.891, 0.118, 5.632], [8.418, 8.086, 10.397], [4.352, 3.371, 7.51], [6.011, 1.28, 11.821], [10.084, 5.055, 5.501], [0.534, 0.724, 6.336], [9.817, 4.434, 9.968], [1.067, 7.062, 5.954], [2.349, 0.781, 12.477], [6.154, 3.998, 12.045], [8.748, 9.251, 8.086], [8.274, 3.358, 5.092], [9.363, 3.619, 7.531], [5.638, 2.512, 8.098], [3.891, 3.007, 11.301], [5.759, 10.358, 11.001], [9.225, 6.888, 14.581], [10.336, 3.71, 11.273], [4.597, 10.316, 5.534], [0.81, 0.624, 7.965], [6.348, 6.304, 8.839], [2.689, 3.204, 10.218], [4.384, 7.802, 11.684], [2.168, 0.381, 8.855], [7.698, 5.417, 8.834], [7.961, 8.714, 12.919], [2.83, 4.7, 9.526], [0.715, 2.076, 18.319], [3.32, 6.16, 16.442], [5.896, 8.848, 17.891], [2.224, 0.418, 23.352], [2.398, 10.045, 19.732], [8.761, 5.615, 17.925], [3.973, 6.817, 23.784], [3.973, 9.624, 23.725], [7.472, 9.626, 23.732], [7.475, 1.567, 23.783], [3.974, 4.374, 23.73], [7.736, 0.493, 19.322], [10.438, 1.616, 14.26], [9.301, 2.861, 18.18], [9.214, 4.421, 21.776], [9.348, 9.294, 15.455], [9.223, 7.142, 21.969], [9.223, 0.42, 23.355], [5.722, 9.669, 21.771], [5.637, 0.945, 17.965], [1.844, 8.751, 18.036], [5.679, 10.05, 19.624], [9.235, 8.275, 18.306], [2.224, 5.669, 23.357], [2.389, 3.524, 14.573], [7.439, 3.177, 20.145], [9.213, 9.67, 21.77], [3.798, 9.023, 16.565], [7.472, 4.376, 23.738], [5.723, 4.42, 21.775], [5.725, 0.419, 23.356], [5.435, 6.272, 18.571], [3.921, 7.421, 17.88], [2.484, 6.431, 18.965], [3.974, 1.565, 23.782], [0.474, 3.005, 22.257], [8.769, 5.498, 15.956], [2.131, 4.609, 19.637], [2.221, 4.416, 21.774], [4.976, 6.517, 12.53], [3.976, 8.254, 22.254], [2.224, 1.89, 21.965], [5.724, 7.142, 21.971], [2.221, 9.665, 21.769], [5.233, 10.331, 16.356], [9.075, 4.459, 19.606], [0.472, 9.624, 23.722], [0.475, 6.817, 23.782], [4.047, 0.547, 20.156], [6.404, 3.706, 17.858], [0.474, 8.254, 22.252], [0.325, 0.512, 19.593], [7.474, 3.01, 22.259], [9.251, 9.735, 19.732], [7.475, 6.818, 23.785], [3.974, 3.006, 22.256], [2.427, 0.864, 18.12], [5.84, 4.512, 19.567], [0.476, 1.565, 23.781], [9.222, 5.671, 23.36], [5.726, 1.892, 21.97], [7.492, 5.773, 19.964], [7.342, 7.209, 18.462], [5.725, 5.67, 23.36], [9.224, 1.894, 21.968], [0.473, 4.375, 23.728], [3.978, 8.577, 19.822], [1.867, 4.989, 15.856], [3.95, 3.8, 19.981], [2.224, 7.139, 21.967], [7.847, 1.218, 16.218], [7.473, 8.259, 22.256], [7.738, 8.345, 14.839], [1.3, 3.111, 11.053], [1.719, 3.872, 17.693], [0.478, 6.611, 16.566], [6.244, 9.577, 14.939], [0.516, 8.5, 20.197], [0.376, 0.852, 16.705], [0.533, 7.263, 18.537], [0.604, 3.21, 20.089], [7.306, 7.022, 16.313], [3.332, 0.812, 15.418], [0.33, 7.813, 15.003], [2.05, 10.093, 16.523], [9.269, 2.759, 12.012], [7.881, 4.132, 14.775], [9.438, 0.585, 15.622], [2.04, 1.669, 14.163], [9.436, 3.362, 13.908], [7.413, 2.026, 18.012], [7.378, 8.555, 20.113], [1.402, 9.262, 14.883], [10.401, 4.322, 15.401], [10.717, 5.68, 19.707]]}, "run_times": ["melt and quench of 2 cells with the learned potential PET-MAD, 64 runs (167 atoms): 2,105 to 6,058 s each on 4 vCPUs (AMD EPYC, Intel Xeon).", "r²SCAN relaxation, 128 runs (167 atoms): 113 to 1,350 s each on 16 vCPUs (AMD EPYC, Intel Xeon).", "HSE06 single point, 4 runs (167 atoms): 551 to 1,048 s each on 16 vCPUs (Intel Xeon)."]}